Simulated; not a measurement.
{"formula": "Y3Pt12Sn", "space_group": "P4/mmm", "property": "relaxed structure and formation energy", "method": {"name": "r²SCAN", "program": "our DFT code", "known_error": "On alloys and other crystals with few anions or none in our tests, it missed measured formation enthalpies by 0.05 eV per atom and volumes by 1.5% on average. Its competing phases and elements may have used any of our builds. Put on one zero, their energies agreed within 0.13 meV per atom in nine of ten, but about one magnetic run in fifty ended in another state."}, "notes": ["A learned potential took the relaxation's first steps, and DFT finished it. No distortion of lower symmetry was looked for, except any that an order of spins or orbitals brings, so the crystal may be unstable against one.", "The values with spin–orbit coupling rest on a further run, with no atom moved. All the others leave it out. In our tests on six compounds, our DFT code and VASP differed by 0.01 eV per atom on average in the coupling's effect on the formation energy.", "The hull is built from a list of measured and predicted phases of these elements, in the same method. Most of those were relaxed by a learned potential and then loosely by DFT, which in a few left the potential's cell as it was.", "In our tests the cohesive energies of 22 transition metals missed by 0.4 eV per atom on average, and a compound carries its elements' errors in proportion.", "The states at the Fermi level are averaged over about 0.1 eV.", "A label such as Y1 counts that element's sites, in the structure's order.", "The formation energy is relative to hcp Y (ferromagnetic in r²SCAN, unlike the real metal; the moments lower that metal by about 40 meV per Y atom), fcc Pt and grey Sn.", "Our list of phases has no other structure of this formula, so none was compared.", "r²SCAN puts grey tin, the reference for Sn, about 0.1 eV per atom too far below white tin, the metal (against the real difference in Mehl et al., arXiv:2010.07168). So a metal's formation energy can be about 0.1 eV too high for each Sn atom, as our fit to measured intermetallics also finds, with a wide scatter. That changes its energy above the hull only where elemental Sn is a competing phase."], "values": {"formation_energy_eV_per_atom": -0.89, "energy_above_hull_meV_per_atom": 1, "cohesive_energy_eV_per_atom": 6.13, "band_gap_eV": 0.0, "states_at_fermi_level_per_eV_per_atom": 0.62, "unenhanced_sommerfeld_coefficient_mJ_per_K2_per_mol_of_atoms": 1.46, "density_g_per_cm3": 16.68, "volume_Å3_per_atom": 16.97, "magnetic_order": "none", "formation_energy_with_spin_orbit_eV_per_atom": -0.845, "band_gap_with_spin_orbit_eV": 0.0, "states_at_fermi_level_with_spin_orbit_per_eV_per_atom": 0.69, "dimensions_of_bonding": 3, "is_polar": false, "nearest_neighbours_Å": {"Pt–Pt": 2.83, "Pt–Sn": 2.83, "Y–Pt": 2.88}, "neighbours": {"Y1 and Y2": "12 Pt at 2.88 to 2.92 Å [cuboctahedron]", "Pt1, Pt3 and Pt4": "4 Y at 2.88 to 2.90 Å and 8 Pt at 2.89 to 2.91 Å [cuboctahedron]", "Pt2": "8 Pt at 2.83 Å and 4 Sn at 2.89 Å [cuboctahedron]", "Pt5": "8 Pt (2 at 2.83 and 6 at 2.89 Å), 2 Sn at 2.83 Å and 2 Y at 2.92 Å [cuboctahedron]", "Sn": "12 Pt (8 at 2.83 and 4 at 2.89 Å) [cuboctahedron]"}, "lowest_mixture_of_other_formulas": [{"formula": "YPt3", "space_group": "Pm-3m", "share_of_atoms": 0.75, "formation_energy_eV_per_atom": -1.057, "structure_is_from": "the Materials Project"}, {"formula": "Pt3Sn", "space_group": "Pm-3m", "share_of_atoms": 0.25, "formation_energy_eV_per_atom": -0.393, "structure_is_from": "the Materials Project"}], "energy_above_that_mixture_meV_per_atom": 1}, "structure": {"cell": {"a": 4.086, "c": 16.265}, "sites": [["Y", "1a", 0, 0, 0], ["Y", "2g", 0, 0, 0.2514], ["Pt", "1c", 0.5, 0.5, 0], ["Pt", "1d", 0.5, 0.5, 0.5], ["Pt", "2h", 0.5, 0.5, 0.2541], ["Pt", "4i", 0, 0.5, 0.1264], ["Pt", "4i", 0, 0.5, 0.3798], ["Sn", "1b", 0, 0, 0.5]], "relaxed_in": "r²SCAN", "before_relaxation": {"source": "a calculated one from the Alexandria database", "space_group": "P4/mmm", "cell": {"a": 4.118, "c": 16.376}, "sites": [["Y", "1a", 0, 0, 0], ["Y", "2g", 0, 0, 0.2508], ["Pt", "1c", 0.5, 0.5, 0], ["Pt", "1d", 0.5, 0.5, 0.5], ["Pt", "2h", 0.5, 0.5, 0.2537], ["Pt", "4i", 0, 0.5, 0.126], ["Pt", "4i", 0, 0.5, 0.3791], ["Sn", "1b", 0, 0, 0.5]]}}, "notes_on_the_results": {"notes": ["The relaxed crystal is itself among the listed phases, one from Alexandria.", "No lower state came from starting with parallel spins."]}, "run_times": {"relaxation_and_ground_state": ["The learned potential PET-MAD, first guess at the structure, which DFT may not use (16 atoms): 13 s on 4 vCPUs (Intel Xeon).", "Our DFT code, r²SCAN single point, 4 runs (16 atoms): from 15 s (144 k-points, light settings) to 31 s (144 k-points, spin-polarised, light settings) on 4 vCPUs (AMD EPYC), summing to 92 s.", "Our DFT code, r²SCAN single point (16 atoms, 768 k-points): 17 s on 16 vCPUs (AMD EPYC).", "Our DFT code, r²SCAN relaxation (16 atoms, 243 k-points, 4 steps): 15 s on 16 vCPUs (AMD EPYC).", "Our DFT code, r²SCAN single point with band energies (16 atoms, 196 k-points, bands at 103 k-points): 19 s on 16 vCPUs (AMD EPYC).", "Our DFT code, r²SCAN single point with density of states (16 atoms, 98 k-points, 784-point k-mesh for the density of states): 11 s on 16 vCPUs (AMD EPYC).", "Our DFT code, r²SCAN+SOC single point with density of states (16 atoms, 98 k-points, 784-point k-mesh for the density of states): 44 s on 16 vCPUs (AMD EPYC).", "Together these used 35 vCPU-minutes."]}}